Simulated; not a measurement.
{"formula": "BaGeAs", "space_group": "P-6m2", "property": "relaxed structure and formation energy", "method": {"name": "r²SCAN+rVV10", "program": "dft"}, "notes": ["A learned potential took the relaxation's first steps, and DFT finished it. No distortion of lower symmetry was looked for, except any that an order of spins or orbitals brings, so the crystal may be unstable against one.", "The hull is built from a list of measured and predicted phases of these elements, in the same method. Most of those were relaxed by a learned potential and then loosely by DFT, which in a few left the potential's cell as it was.", "The states at the Fermi level are averaged over about 0.1 eV.", "The formation energy is relative to bcc Ba, diamond Ge and grey As.", "Our list of phases has no other structure of this formula, so none was compared."], "values": {"formation_energy_eV_per_atom": -0.761, "energy_above_hull_meV_per_atom": 166, "cohesive_energy_eV_per_atom": 3.88, "band_gap_eV": 0.0, "states_at_fermi_level_per_eV_per_atom": 0.4, "unenhanced_sommerfeld_coefficient_mJ_per_K2_per_mol_of_atoms": 0.95, "density_g_per_cm3": 5.5, "volume_Å3_per_atom": 28.65, "magnetic_order": "none", "dimensions_of_bonding": 3, "is_polar": false, "nearest_neighbours_Å": {"Ge–As": 2.65, "Ba–Ge": 3.55}, "neighbours": {"Ba": "6 Ge at 3.55 Å and 6 As at 3.55 Å [BaAs₆ trigonal prism]", "Ge": "3 As at 2.65 Å and 6 Ba at 3.55 Å [GeAs₃ trigonal plane]", "As": "3 Ge at 2.65 Å and 6 Ba at 3.55 Å [AsGe₃Ba₆ tricapped trigonal prism]"}, "lowest_mixture_of_other_formulas": [{"formula": "Ba2GeAs2", "space_group": "P2_1/c", "share_of_atoms": 0.833, "formation_energy_eV_per_atom": -1.112, "structure_is_from": "the Materials Project"}, {"formula": "Ge", "share_of_atoms": 0.167}], "energy_above_that_mixture_meV_per_atom": 166}, "structure": {"cell": {"a": 4.586, "c": 4.718}, "sites": [["Ba", "1a", 0, 0, 0], ["Ge", "1d", "1/3", "2/3", 0.5], ["As", "1f", "2/3", "1/3", 0.5]], "relaxed_in": "r²SCAN+rVV10", "before_relaxation": {"source": "a calculated one from the Alexandria database", "space_group": "P-6m2", "cell": {"a": 4.648, "c": 4.778}, "sites": [["Ba", "1a", 0, 0, 0], ["Ge", "1d", "1/3", "2/3", 0.5], ["As", "1f", "2/3", "1/3", 0.5]]}}, "notes_on_the_results": {"notes": ["Through its 6 As, Ba shares faces with 2 Ba, edges with 6 Ba and 6 Ge, and corners with 12 Ba (Ba–As–Ba 136°) and 6 Ge. Through its 3 As, Ge shares edges with 6 Ba, and corners with 6 Ba and 6 Ge (Ge–As–Ge 120°).", "No moments survive from a start with parallel spins."], "on_the_method": {"known_error": "On compounds with a large volume per atom in our tests, it missed measured formation enthalpies by 0.06 eV per atom and volumes by 1.7% on average. Its competing phases and elements may have used any of our builds. Put on one zero, their energies agreed within 0.13 meV per atom in nine of ten, but about one magnetic run in fifty ended in another state."}}, "run_times": {"relaxation_and_ground_state": ["The learned potential PET-MAD, first guess at the structure, which DFT may not use (3 atoms): 10 s on 4 vCPUs (Intel Xeon).", "r²SCAN+rVV10 single point, 3 runs (3 atoms): from 10 s (8×8×8 k-mesh, light settings) to 13 s (5×5×5 k-mesh, spin-polarised) on 4 vCPUs (Intel Xeon), summing to 34 s.", "r²SCAN+rVV10 relaxation (3 atoms, 8×8×8 k-mesh, 5 steps): 13 s on 4 vCPUs (Intel Xeon).", "r²SCAN+rVV10 relaxation (3 atoms, 3,150 k-points, 6 steps): 19 s on 16 vCPUs (Intel Xeon).", "r²SCAN+rVV10 single point with band energies (3 atoms, 9×9×9 k-mesh, bands at 200 k-points): 19 s on 4 vCPUs (Intel Xeon).", "Together these used 10 vCPU-minutes."]}}